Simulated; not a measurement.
{"formula": "K3HCl2", "space_group": "Immm", "property": "electric field gradients and quadrupole couplings", "method": {"name": "r²SCAN+rVV10", "program": "dft", "known_error": "In our tests on 74 crystals, 83 quadrupole couplings of various elements lay typically 10% from the measured ones, and within 25% four times in five, though small ones can be far off."}, "notes": ["The gradients are for atoms at rest. Vzz is the tensor's principal value of largest size. A coupling is the size of eQVzz/h, for the isotope's tabulated quadrupole moment Q (Stone, IAEA, INDC(NDS)-0833, 2021). A site's number counts its element's sites in the structure's order.", "Our tests had no ²H.", "The remaining notes are on the crystal's structure and ground state.", "The gap in r²SCAN+rVV10 is typically 20 to 30% too narrow, by our tests."], "caution": "Some of these results are doubtful; see the notes after them.", "values": {"sites": {"K1": {"Vzz_1e21_V_per_m2": 1.28, "asymmetry": 0.49, "isotope": "39K", "quadrupole_coupling_size_MHz": 1.87, "highest_NQR_line_MHz": 0.97}, "K2": {"Vzz_1e21_V_per_m2": 0.3, "asymmetry": 0.88, "isotope": "39K", "quadrupole_coupling_size_MHz": 0.441, "highest_NQR_line_MHz": 0.248}, "H": {"Vzz_1e21_V_per_m2": -0.032, "asymmetry": 0.7, "isotope": "2H", "quadrupole_coupling_size_MHz": 0.0022, "highest_NQR_line_MHz": 0.002}, "Cl": {"Vzz_1e21_V_per_m2": 0.43, "asymmetry": 0.47, "Vzz_axis": "along c", "isotope": "35Cl", "quadrupole_coupling_size_MHz": 0.852, "highest_NQR_line_MHz": 0.442}}}, "structure": {"cell": {"a": 4.267, "b": 6.137, "c": 12.896}, "sites": [["K", "2a", 0, 0, 0], ["K", "4i", 0, 0, 0.3474], ["H", "2d", 0.5, 0, 0.5], ["Cl", "4j", 0.5, 0, 0.1704]], "relaxed_in": "r²SCAN+rVV10", "starting_structure": "a calculated one from the Alexandria database"}, "ground_state": {"method": "r²SCAN+rVV10", "program": "dft", "energy_above_hull_meV_per_atom": 16, "magnetic_order": "none"}, "notes_on_the_results": {"notes": ["By Löwdin's projections, Cl's p orbital along the axis of Vzz holds 1.93 electrons, and the two across it 1.94 each on average. These counts move charge from anions to cations, so they compare only between sites with like neighbours, and to about 0.03 electron. In our tests an imbalance of under 0.2 electron followed the gradient poorly.", "Where the asymmetry is near 1, Vzz's sign and axis say little."]}, "run_times": {"this_property": ["r²SCAN+rVV10 single point with electric field gradients (6 atoms, 240 k-points): 14 s on 4 vCPUs (Intel Xeon).", "r²SCAN+rVV10 single point (6 atoms, 240 k-points): 15 s on 4 vCPUs (Intel Xeon).", "Together these used 1.9 vCPU-minutes."]}}